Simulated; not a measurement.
{"formula": "Nb2Pd3Se8", "space_group": "Pbam", "property": "point defect", "of": {"defect": "interstitial Se"}, "method": {"name": "r²SCAN supercell at one k-point, searched from several starting structures in PBEsol, corrected for its size, and set against HSE06's band edges", "program": "VASP 6.6.1, with our DFT code for the band edges and the permittivity, and pydefect 0.10.1 for the correction"}, "notes": ["Charges from +2 to −2 were calculated, in a supercell of 78 atoms whose images lie 10.8 Å apart. There, at one mean-value k-point, away from Γ, VASP relaxed 19 defect structures with PBEsol, and then, with r²SCAN, the best at each charge that the defect held. A relaxation stops, often at its first step in the second functional, once it is predicted to gain under 4 meV more in the first or 8 meV in the second, and that gain is counted. One that runs out of steps may have up to 50 meV left. The size correction (after Kumagai and Oba) uses a static permittivity of 12.9 to 19.2 by axis."], "caution": "Some of these results are doubtful; see the notes after them.", "values": {"host_band_gap_eV": 1.01, "stable_charges": [0], "further_charges_may_be_stable": true, "transition_levels": [], "formation_energy_with_fermi_level_at_valence_band_top_eV": {"0": 1.07, "-1": 2.56, "-2": 3.71}, "formation_energy_with_fermi_level_in_mid_gap_eV": 1.07, "growth_for_these_energies": {"favours_the_defect": "most", "chemical_potentials_from_elements_at_0_K_eV": {"Se": -0.01}, "in_equilibrium_with": ["solid Nb₂Se₉ from the Materials Project", "solid PdSe₂ from the Materials Project"]}, "opposite_growth": {"chemical_potentials_from_elements_at_0_K_eV": {"Se": -0.74}, "in_equilibrium_with": ["solid NbPd₈ from OQMD", "solid NbSe₂ from the Materials Project"], "adds_to_formation_energy_eV": 0.73}}, "structure": {"cell": {"a": 11.029, "b": 15.384, "c": 3.592}, "sites": [["Pd", "2a", 0, 0, 0], ["Pd", "4g", 0.1398, 0.2776, 0], ["Nb", "4h", 0.2, 0.8776, 0.5], ["Se", "4g", 0.0316, 0.8427, 0], ["Se", "4g", 0.2227, 0.0011, 0], ["Se", "4h", 0.0672, 0.3756, 0.5], ["Se", "4h", 0.2341, 0.7131, 0.5]], "relaxed_in": "r²SCAN", "starting_structure": "a calculated one from the Materials Project"}, "ground_state": {"method": "r²SCAN", "program": "our DFT code", "energy_above_hull_meV_per_atom": 0, "magnetic_order": "none"}, "notes_on_the_results": {"notes": ["Aligned by the mean electrostatic potential, HSE06's valence-band top lies 0.25 eV below r²SCAN's, and its conduction-band bottom 0.05 eV above r²SCAN's, whose gap is 0.70 eV with the supercell's settings. Unless it is said below, a deep level stays put while those edges move, so its depth changes by that edge's shift.", "No negative state was found to be stable in the gap (though the crossing (0/−1) lies only 0.49 eV inside the conduction band).", "At a charge of 0, it has 2 Se at 2.32 to 2.82 Å and 1 Pd at 2.42 Å, and one Se atom has moved 0.9 Å away from it. At a charge of +2, it has 2 Se at 2.48 Å and 1 Pd at 2.57 Å.", "At a charge of −2 it or the atoms near it can rearrange, but the best such structure that was found misses being stable by 0.62 eV where it comes nearest: it has 6 Se at 2.71 to 3.05 Å.", "From its element at 0 K, whatever else that would form, it costs 0.01 eV less.", "These further numbers aren't settled. A state at a charge of +1 isn't counted, since a carrier is too loosely held for this method to be trusted on its energy. If it is counted, then by r²SCAN's own states, at +2, +1, 0, −1 and −2, (+1/0) lies 0.10 eV above the valence-band top. A carrier in a wide orbital is counted from its band edge there, and moves with it from r²SCAN to HSE06. The energy of so spread a hole depends on the cell. At its one k-point, the perfect crystal's highest filled level lies 0.09 eV below the valence-band top.", "At a charge of +2, but for the move of the valence-band top to HSE06's, holes are bound hardly more deeply than in the perfect crystal, if at all, and may lie on the host. So that charge isn't counted. The charge +1 came out stable among r²SCAN's own states, so the level that skips it may be false. Whether a charge more positive than 0 is stable isn't known, since that turns on an energy that this method can't give.", "These numbers aren't settled, and are only for information. With the Fermi level at the valence-band top, the formation energy came out at 0.97 eV at a charge of +2. Counted from the valence-band top, the runs put the level (+2/0) at 0.05 eV.", "At a charge of −1, where it isn't stable, the last carriers may be the band's own, which only so small a cell holds near the defect. Only its likeliest places were calculated, so a lower one may have been missed. Only the nearest neighbours are listed, so longer bonds may be left out.", "The remaining notes are on the crystal's structure and ground state.", "At its size, the gap in r²SCAN is typically 20 to 40% too narrow, by our tests, and can be under half the real one."], "on_the_method": {"known_error": "This sort of defect wasn't checked systematically, but donors' levels deeper than 0.1 eV were 0.4 eV from measured ones on average, and anion vacancies' 0.6 eV; formation energies were 0.5 eV off for Schottky and Frenkel pairs, nearly all in halides, and a like calculation of neutral oxygen vacancies was 0.8 eV off."}}, "run_times": {"this_property": ["Our DFT code, r²SCAN single point (26 atoms, 20 k-points): 37 s on 4 vCPUs (Intel Xeon).", "Our DFT code, HSE06 single point with band energies (26 atoms, 24 k-points, bands at 4 k-points): 7.4 min on 32 vCPUs (Intel Xeon).", "Our DFT code, HSE06 single point (26 atoms, 24 k-points): 7.0 min on 32 vCPUs (Intel Xeon).", "Our DFT code, r²SCAN single point with band energies (26 atoms, 32 k-points, bands at 4 k-points): 84 s on 4 vCPUs (Intel Xeon).", "Our DFT code, r²SCAN DFPT Γ-point phonons, permittivity and Born charges with their ground state (26 atoms, 72 k-points, further k-points of its own for the field's response): 11 min on 16 vCPUs (Intel Xeon).", "pydefect, finite-size charge corrections, 17 runs: 2 s each on 4 vCPUs, summing to 34 s.", "Its runs, timed or not, include those on the perfect crystal, and any on an element, but not those behind its hull of competing phases."]}}